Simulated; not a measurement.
{"formula": "In3Ta3O6(BO3)2", "space_group": "P-62m", "property": "Pockels effect", "method": {"name": "r²SCAN perturbation theory for χ⁽²⁾, the Raman tensors, the Born charges and the vibrations at Γ, in a clamped cell at 0 K and at low optical frequency", "program": "The DFT code, with our own scripts for combining those by Veithen, Gonze and Ghosez's formula", "known_error": "In our tests of χ⁽²⁾, from which the electrons' part follows, on 17 crystals with gaps over 1.5 eV in r²SCAN, a main entry was typically 15% from the one measured with infrared light and at worst 3 times it, in NaNO₂, and small entries were far rougher."}, "notes": ["The electrons' response keeps r²SCAN's own gap, which is about 1.6 eV on its k-mesh, though a mesh can miss the band edges. The electrons' part of r doesn't rest on the vibrations, and is given for its own best directions.", "The values leave out spin–orbit coupling.", "The remaining notes are on the crystal's structure and ground state.", "The gap in r²SCAN is typically 20 to 30% too narrow, by our tests."], "structure": {"cell": {"a": 8.85, "c": 3.94}, "sites": [["In", "3f", 0.393, 0, 0], ["Ta", "3g", 0.7522, 0, 0.5], ["B", "2d", "1/3", "2/3", 0.5], ["O", "3f", 0.7414, 0, 0], ["O", "3g", 0.1772, 0, 0.5], ["O", "6k", 0.1917, 0.6909, 0.5]], "relaxed_in": "r²SCAN", "starting_structure": "a calculated one from the Open Quantum Materials Database"}, "values": {"largest_r_pm_per_V": null, "largest_n3r_pm_per_V": null, "largest_n3r_over_the_permittivity_along_the_field_pm_per_V": null, "largest_electrons_part_pm_per_V": 0.15, "refractive_indices_for_light_polarised": {"across c": 2.3, "along c": 2.354}}, "ground_state": {"method": "r²SCAN", "program": "dft", "energy_above_hull_meV_per_atom": 117, "magnetic_order": "none"}, "notes_on_the_results": {"notes": ["No r is given. A vibration at Γ is imaginary, at 70i cm⁻¹, so in r²SCAN the crystal would distort, unless zero-point motion or heat holds it. The ions' response is given only at a minimum. That vibration's kinetic energy is 72% O and 12% In. Moving the atoms along the vibration at 70i cm⁻¹ would lower the space group to P31m."]}, "run_times": {"this_property": ["r²SCAN DFPT Raman tensors and χ⁽²⁾ with their ground state (20 atoms, 54 k-points, 128-point k-mesh for the density and further k-points of its own for the field's response): 78 s on 16 vCPUs (AMD EPYC).", "r²SCAN DFPT Γ-point phonons, permittivity and Born charges with their ground state (20 atoms, 63 k-points, further k-points of its own for the field's response): 1.9 min on 16 vCPUs (Intel Xeon).", "Together these used 51 vCPU-minutes."]}}